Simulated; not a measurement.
{"material": "LuSn2", "space_group": "Cmcm (63)", "method": "Plane-wave PAW DFT in our DFT code, on a perfect, fully ordered crystal, which may really be disordered, or stable only at another pressure or temperature. The main method, r²SCAN, relaxed it at 0 K within its space group, and searched its primitive cell for a lower electronic or magnetic state. Its Fermi surface is in r²SCAN, PBEsol, LAK (the meta-GGA of Lebeda, Aschebrock and Kümmel), HSE06 and r²SCAN with spin–orbit coupling, all from that structure and any moments, with no further search. Spin–orbit coupling is left out unless it's named. The interpolated bands were cut into sheets at a row of energies, for a thermal mean at 295 K, and Chambers's formula was summed over the electrons' semiclassical orbits on them, without magnetic breakdown. Except in any section on phonons, the scattering isn't calculated. Every state is assumed to have either the same mean free path λ or the same relaxation time, whose size then cancels from the weak-field Hall coefficient. In r²SCAN with spin–orbit coupling the sheets are the program's coarser ones, since the run with the usual ones failed. The Hall tensors for assumed scattering in r²SCAN with spin–orbit coupling, at 295 K, and any bands' parts of them, come instead from further runs, in which our own code summed the weak-field limit of Chambers's formula over the sheets' triangles, with no orbits. Those sheets were cut at the usual accuracy, though in r²SCAN with spin–orbit coupling without the program's optional refinement.", "definitions": "The Hall tensor R is that of E = (R B) × J, and is negative for electrons. Its mean is a third of its trace. The Hall density is 1/|eR|, from that mean, and counts the carriers only for a single round pocket. ρλ is the resistivity times an equal path, and its mean is that of the mean conductivity. The Hall mobility is the size of the mean R over the mean resistivity, so in an anisotropic metal it mixes directions. It's left out where the anisotropy is extreme, or puts it above the mobility for every choice of axes. The ballistic conductance is per area of the named plane. x lies along a, y in the plane of a and b, and z at right angles to both.", "tests": "Our tests, as shares of a Hall tensor's largest component (or of 0.5e-10 m³/C, if that is more), for assumed scattering: in the main method, finer meshes and sheets moved about 4,000 metals' tensors at 0 K by a median 0.3%, about one in 100 by over 10%, and the worst by 56%. Our own sum over the triangles stands in for the orbits where the usual sheets failed, where ρλ differs over tenfold between directions, or where the tensors at 0 and 295 K lie very far apart. In PBEsol, VASP with BoltzTraP2 repeated 131 cells of up to 8 atoms within a median 2.5% for equal paths and 5% for equal times, though a tenth were over about 20% off, and the worst 73%. The finer settings moved the mean transverse magnetoresistance at 100 T nm by a median 0.3% of itself and up to 20%, where it's over 0.001%. HSE06's k-mesh is twice as coarse as the others', and neither it nor the phonons' meshes were tested.", "lab_check": "Our Hall coefficients missed their lab check, which was fixed beforehand for equal paths. In 15 nonmagnetic compounds at room temperature, two of them silicides and none an aluminide, the main method's differed from the measured ones by a median 59%, with one sign wrong, and 5 of 14 elements' signs were wrong too. For equal times the compounds' differed by 57%, with no sign wrong. With the phonons' own scattering they differed by 39%, with no sign wrong, in the 14 that gave a value. Most of the measurements are of films or were read off figures, and three doubtful ones were left out. Other studies of three of our worst misses, which we looked for only afterwards, differ from those used by up to tenfold and lie nearer to ours, so these figures may overstate our errors up to twofold.", "doubts": ["Some of these results are doubtful; see the notes after them."], "with_the_phonons'_scattering": "Its phonons weren't calculated, so its stability is unchecked too.", "Hall_coefficient_at_295_K_for_assumed_scattering_1e-10_m3_C": {"r²SCAN": {"equal_mean_free_paths": {"field along a": 0.631, "field along b": -0.238, "field along c": -0.082, "mean": 0.104}, "equal_relaxation_times": {"field along a": -0.919, "field along b": -1.12, "field along c": -1.62, "mean": -1.22}}, "PBEsol": {"equal_mean_free_paths": {"field along a": 0.561, "field along b": -0.45, "field along c": 0.16, "mean": 0.09}, "equal_relaxation_times": {"field along a": -0.899, "field along b": -1.43, "field along c": -1.85, "mean": -1.39}}, "LAK": {"equal_mean_free_paths": {"field along a": 0.681, "field along b": -0.108, "field along c": 0.223, "mean": 0.265}, "equal_relaxation_times": {"field along a": -0.847, "field along b": -0.903, "field along c": -1.05, "mean": -0.933}}, "HSE06": {"equal_mean_free_paths": {"field along a": 0.519, "field along b": -0.369, "field along c": -0.137, "mean": 0.004}, "equal_relaxation_times": {"field along a": -0.895, "field along b": -1.16, "field along c": -1.54, "mean": -1.2}}, "r²SCAN with spin–orbit coupling": {"equal_mean_free_paths": {"field along a": 0.62, "field along b": -0.155, "field along c": -0.008, "mean": 0.152}, "equal_relaxation_times": {"field along a": -0.926, "field along b": -0.925, "field along c": -1.43, "mean": -1.09}}}, "its_mean_for_equal_paths": {"sign": "It's within 0.05e-10 m³/C of zero in at least one method, so its sign is unsure.", "range_across_methods_1e-10_m3_C": 0.261, "as_percent_of_their_mean_size": 210.0, "equal_times_give_the_opposite_sign_in": ["r²SCAN", "PBEsol", "LAK", "r²SCAN with spin–orbit coupling"]}, "by_band_in_r²SCAN_for_equal_paths": {"about": "The bands near the Fermi level, upwards in energy, but for those with next to no part. Two that a screw axis sticks together on a face of the zone count as one.", "bands": [{"percent_of_the_conductivity": 15.4, "part_of_the_mean_Hall_coefficient_1e-10_m3_C": 1.88}, {"percent_of_the_conductivity": 84.6, "part_of_the_mean_Hall_coefficient_1e-10_m3_C": -1.77}]}, "magnetoresistance": {"about": "The rise of the resistivity in a field, in % and to no finer than 0.001, for equal paths. It depends only on the field times the path. A mean is over fields and currents along x, y and z. These values have no lab check.", "transverse_mean": {"r²SCAN": {"100 T nm": 2.0, "1000 T nm": 48.0}, "PBEsol": {"100 T nm": 2.1, "1000 T nm": 49.0}, "LAK": {"100 T nm": 2.0, "1000 T nm": 46.0}, "HSE06": {"100 T nm": 2.0, "1000 T nm": 48.0}, "r²SCAN with spin–orbit coupling": {"100 T nm": 1.9, "1000 T nm": 47.0}}, "longitudinal_mean": {"r²SCAN": {"100 T nm": 1.1, "1000 T nm": 23.0}, "PBEsol": {"100 T nm": 1.1, "1000 T nm": 23.0}, "LAK": {"100 T nm": 1.1, "1000 T nm": 22.0}, "HSE06": {"100 T nm": 1.1, "1000 T nm": 23.0}, "r²SCAN with spin–orbit coupling": {"100 T nm": 0.97, "1000 T nm": 22.0}}, "in_r²SCAN_at_100_T_nm": {"field along x": {"current along x": 1.1, "current along y": 2.2, "current along z": 1.3}, "field along y": {"current along x": 2.4, "current along y": 1.3, "current along z": 1.3}, "field along z": {"current along x": 2.3, "current along y": 2.5, "current along z": 0.81}}}, "Fermi_surface": {"r²SCAN": {"rho_lambda_1e-16_ohm_m2": {"along a": 16.2, "along b": 19.0, "along c": 11.6, "mean": 15.0}, "mean_speed_1e5_m_s": 9.04, "ballistic_conductance_1e15_S_m2": {"(001)": 0.586, "(100)": 0.492, "(010)": 0.418, "(110)": 0.486, "(101)": 0.526, "(011)": 0.586, "(111)": 0.522}}, "PBEsol": {"rho_lambda_1e-16_ohm_m2": {"along a": 15.8, "along b": 18.9, "along c": 11.4, "mean": 14.7}, "mean_speed_1e5_m_s": 8.48, "ballistic_conductance_1e15_S_m2": {"(001)": 0.596, "(100)": 0.501, "(010)": 0.421, "(110)": 0.495, "(101)": 0.536, "(011)": 0.594, "(111)": 0.532}}, "LAK": {"rho_lambda_1e-16_ohm_m2": {"along a": 16.2, "along b": 19.1, "along c": 11.8, "mean": 15.1}, "mean_speed_1e5_m_s": 9.16, "ballistic_conductance_1e15_S_m2": {"(001)": 0.577, "(100)": 0.491, "(010)": 0.417, "(110)": 0.484, "(101)": 0.521, "(011)": 0.577, "(111)": 0.518}}, "HSE06": {"rho_lambda_1e-16_ohm_m2": {"along a": 16.1, "along b": 19.1, "along c": 11.6, "mean": 15.0}, "mean_speed_1e5_m_s": 10.0, "ballistic_conductance_1e15_S_m2": {"(001)": 0.586, "(100)": 0.492, "(010)": 0.416, "(110)": 0.486, "(101)": 0.525, "(011)": 0.585, "(111)": 0.522}}, "r²SCAN with spin–orbit coupling": {"rho_lambda_1e-16_ohm_m2": {"along a": 16.3, "along b": 19.3, "along c": 11.9, "mean": 15.2}, "mean_speed_1e5_m_s": 8.7, "ballistic_conductance_1e15_S_m2": {"(001)": 0.574, "(100)": 0.486, "(010)": 0.411, "(110)": 0.481, "(101)": 0.517, "(011)": 0.574, "(111)": 0.513}}}, "at_0_K": {"Hall_coefficient_1e-10_m3_C": {"r²SCAN": {"equal_mean_free_paths": {"field along a": 0.611, "field along b": -0.405, "field along c": -0.332, "mean": -0.042}, "equal_relaxation_times": {"field along a": -0.924, "field along b": -1.17, "field along c": -1.72, "mean": -1.27}}}, "largest_change_of_a_component_with_finer_meshes_and_sheets_in_r²SCAN": {"equal_mean_free_paths": {"1e-10_m3_C": 0.002, "percent_of_the_largest_component": 0.4}, "equal_relaxation_times": {"1e-10_m3_C": 0.001, "percent_of_the_largest_component": 0.1}}}, "copper_calculated_likewise": {"Hall_coefficient_at_295_K_1e-10_m3_C": {"with_the_phonons'_scattering": {"r²SCAN": -0.399, "PBEsol": -0.389, "RPBE": -0.477}, "equal_mean_free_paths": {"r²SCAN": -0.357, "PBEsol": -0.358, "LAK": -0.35, "HSE06": -0.375}, "equal_relaxation_times": {"r²SCAN": -0.452, "PBEsol": -0.453, "LAK": -0.444, "HSE06": -0.472}}, "transverse_magnetoresistance_at_100_T_nm_percent": {"r²SCAN": 0.027, "PBEsol": 0.027, "LAK": 0.027, "HSE06": 0.028}}, "structure_in_r²SCAN": {"conventional_cell": {"lengths_A": [4.3344, 16.1693, 4.2828], "angles_deg": [90.0, 90.0, 90.0]}, "primitive_vectors_A": [[2.1672, -8.0846, 0.0], [2.1672, 8.0846, 0.0], [0.0, 0.0, 4.2828]], "fractional_sites": [["Lu", 0.9007, 0.0993, 0.25], ["Lu", 0.0993, 0.9007, 0.75], ["Sn", 0.5634, 0.4366, 0.25], ["Sn", 0.4366, 0.5634, 0.75], ["Sn", 0.2511, 0.7489, 0.25], ["Sn", 0.7489, 0.2511, 0.75]]}, "notes_on_the_results": {"doubts": ["In HSE06 the program warned of a possible lower state, with a gap or unpaired spins, though true metals can get that warning too. None was searched for.", "The mean Hall coefficient's sign depends on the scattering: r²SCAN's for equal paths is the opposite of that for equal times, and so may be wrong.", "In r²SCAN its bands' parts of the mean Hall coefficient for equal paths nearly cancel, so unequal scattering could change even its sign."]}, "run_times": ["r²SCAN relaxation of the crystal, with a search for lower electronic states, in our DFT code (6 atoms): 295 s on 32 vCPUs (Intel Xeon).", "r²SCAN Fermi sheets at 295 K, with their orbits in a magnetic field, in our DFT code (6 atoms): 178 s on 16 vCPUs (AMD EPYC).", "r²SCAN Fermi sheets at 0 K, with their orbits in a magnetic field, in our DFT code, 2 runs (6 atoms): 33 to 141 s each on 16 vCPUs (Intel Xeon).", "PBEsol Fermi sheets at 295 K, with their orbits in a magnetic field, in our DFT code (6 atoms): 106 s on 16 vCPUs (AMD EPYC).", "LAK Fermi sheets at 295 K, with their orbits in a magnetic field, in our DFT code (6 atoms): 141 s on 16 vCPUs (AMD EPYC).", "HSE06 Fermi sheets at 295 K, with their orbits in a magnetic field, in our DFT code (6 atoms): 159 s on 16 vCPUs (AMD EPYC).", "r²SCAN with spin–orbit coupling Fermi sheets at 295 K, with their orbits in a magnetic field, in our DFT code, in which at least one calculation stopped for want of memory: 335 s on 16 vCPUs (Intel Xeon).", "r²SCAN with spin–orbit coupling Fermi sheets at 295 K, with their orbits in a magnetic field, in our DFT code (6 atoms): 70 s on 16 vCPUs (AMD EPYC).", "r²SCAN with spin–orbit coupling Fermi sheets at 295 K, for the sum over their triangles, in our DFT code (6 atoms): 150 s on 16 vCPUs (Intel Xeon)."]}